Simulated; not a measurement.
{"formula": "NbPt9In2", "space_group": "P4/mmm", "property": "Bader charges", "method": {"name": "r²SCAN, with Bader's analysis of the density", "program": "our DFT code", "known_error": "In our tests on over 100 crystals, our DFT code's and VASP's mean charges of an element differed by 0.01 e in the median, and by about 0.3 e at most, in perchlorates, where our DFT code's match a calculation with all the electrons."}, "notes": ["Sites are numbered by element in the order of the structure's list, and are given only where an element's atoms differ by 0.05 e or more.", "A Bader charge is not an oxidation state: in a salt it's usually smaller, and in an alloy it also counts how the atoms share the space.", "Our own script averages the atoms' charges, and gives any maximum of the density on a bond between two like atoms of a non-metal or metalloid to those atoms.", "Electrons between the atoms, as in an electride, count as an atom's unless the density has a maximum there.", "The values leave out spin–orbit coupling."], "structure": {"cell": {"a": 4.003, "c": 11.98}, "sites": [["Nb", "1a", 0, 0, 0], ["Pt", "1c", 0.5, 0.5, 0], ["Pt", "2e", 0, 0.5, 0.5], ["Pt", "2h", 0.5, 0.5, 0.3299], ["Pt", "4i", 0, 0.5, 0.1586], ["In", "2g", 0, 0, 0.3348]], "relaxed_in": "r²SCAN", "starting_structure": "a calculated one from the Alexandria database"}, "values": {"mean_charges_e": {"Nb": 1.77, "Pt": -0.44, "In": 1.12}, "charges_of_unlike_sites_e": {"Pt1": -0.47, "Pt2": -0.4, "Pt3": -0.43, "Pt4": -0.47}, "mean_basin_volumes_Å3": {"Nb": 11.4, "Pt": 17.2, "In": 13.0}}, "ground_state": {"method": "r²SCAN", "program": "our DFT code", "energy_above_hull_meV_per_atom": 0, "magnetic_order": "none"}, "run_times": {"this_property": ["Our DFT code, r²SCAN single point with Bader charges (12 atoms, 432 k-points): 66 s on 4 vCPUs (Intel Xeon)."]}}